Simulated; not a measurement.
{"series": "Capture at the levels of Be_Ga–v_As in zinc-blende GaAs", "what_changes": "the charge", "about": "These values are gathered from the members' own records, and the series may have further members that aren't given here. A pair of members is compared in the methods that have both. The methods disagree on it if two put it in opposite orders, each by more than any stated margin, and it's otherwise too close to tell if one is within that margin. Signs are counted likewise. A percentage is null where the mean size is within the margin. Agreement between methods doesn't show that they're right.", "quantities": [{"quantity": "the level above the valence band, in eV", "methods_and_checks": ["DFT, in supercells of 120 to 224 sites, with the screened hybrid HSE06, r²SCAN with 1/ε∞ of exact exchange (DD-r²SCAN), the middle-range hybrid HISS and plain r²SCAN. Each has its own band edges and its own curves, along the line between the two charges' minima. A small v is a vacancy. HSE06's levels passed their lab check, missing 55 measured ones, mostly in Si, Ge and GaN, by 0.13 eV on average (10% of the gap), while HISS's and r²SCAN's failed it. HSE06's differences within a host missed by 0.14 eV, nearly their own mean size, its only three in oxides were about 0.4 eV too shallow, and no gate oxide or silicon nitride was checked."], "members": [{"member": "(+2/+1)", "note": "+1 is never the stable charge. Its own record has further notes.", "HSE06": 0.53, "DD-r²SCAN": 0.47, "HISS": 0.74, "r²SCAN": 0.23}, {"member": "(+1/0)", "note": "+1 is never the stable charge. Its own record has further notes. It's outside the gap in r²SCAN.", "HSE06": 0.08, "DD-r²SCAN": 0.14, "r²SCAN": -0.1}, {"member": "(0/-1)", "note": "-1 is never the stable charge. Its own record has further notes.", "HSE06": 1.11, "DD-r²SCAN": 1.06, "HISS": 1.35, "r²SCAN": 0.83}, {"member": "(-1/-2)", "note": "-1 is never the stable charge. Its own record has further notes.", "HSE06": 1.09, "DD-r²SCAN": 1.1, "HISS": 1.34, "r²SCAN": 0.86}]}, {"quantity": "the mean of the two charges' relaxation energies, in eV", "methods_and_checks": ["DFT, in supercells of 120 to 224 sites, with the screened hybrid HSE06, r²SCAN with 1/ε∞ of exact exchange (DD-r²SCAN), the middle-range hybrid HISS and plain r²SCAN. Each has its own band edges and its own curves, along the line between the two charges' minima. A small v is a vacancy. These missed their lab check: 20 in HSE06, mostly in GaN, were too large by 0.17 eV on average (53% of their mean), as an offset and not a factor, though changes within a host were good to 28%."], "members": [{"member": "(+2/+1)", "note": "+1 is never the stable charge. Its own record has further notes."}, {"member": "(+1/0)", "note": "+1 is never the stable charge. Its own record has further notes. HSE06's, DD-r²SCAN's, HISS's and r²SCAN's rest on an extended curve."}, {"member": "(0/-1)", "note": "-1 is never the stable charge. Its own record has further notes."}, {"member": "(-1/-2)", "note": "-1 is never the stable charge. Its own record has further notes."}]}, {"quantity": "the classical barrier to capturing an electron, in eV, where the level is in the gap and the curves give one under 2.5", "methods_and_checks": ["DFT, in supercells of 120 to 224 sites, with the screened hybrid HSE06, r²SCAN with 1/ε∞ of exact exchange (DD-r²SCAN), the middle-range hybrid HISS and plain r²SCAN. Each has its own band edges and its own curves, along the line between the two charges' minima. A small v is a vacancy. These missed their lab check: half of 16 in HSE06 were 0.12 to 2.3 eV where the measured activation energy is under 0.09, so a high one doesn't show that the real capture is slow."], "members": [{"member": "(+2/+1)", "note": "+1 is never the stable charge. Its own record has further notes. HSE06's is 0.2 to 1.3, by where the extension begins. In HSE06 the range of the electron's barrier includes an extension from a point at which two orbitals seem to mix, which tends to be too high."}, {"member": "(+1/0)", "note": "+1 is never the stable charge. Its own record has further notes. HSE06's is not found, as the level stops moving."}, {"member": "(0/-1)", "note": "-1 is never the stable charge. Its own record has further notes.", "HSE06": 0.03, "DD-r²SCAN": 0.02, "HISS": 0.01, "r²SCAN": 0.06}, {"member": "(-1/-2)", "note": "-1 is never the stable charge. Its own record has further notes.", "HSE06": 0.05, "DD-r²SCAN": 0.06, "HISS": 0.07, "r²SCAN": 0.09}], "agreement": {"margin": 0.03, "all methods": {"on_each_member's_sign": {"disagree": 0}, "on_each_pair's_order": {"agree": 0, "disagree": 0}}, "DD-r²SCAN against HSE06": {"on_each_member's_sign": {"disagree": 0}, "on_each_pair's_order": {"agree": 0, "disagree": 0}, "mean_difference": 0.0, "mean_absolute_difference_as_percent_of_the_mean_size": 25.0, "mean_absolute_difference_in_changes_between_members_as_percent_of_their_mean_size": null}, "HISS against HSE06": {"on_each_member's_sign": {"disagree": 0}, "on_each_pair's_order": {"agree": 0, "disagree": 0}, "mean_difference": 0.0, "mean_absolute_difference_as_percent_of_the_mean_size": 50.0, "mean_absolute_difference_in_changes_between_members_as_percent_of_their_mean_size": null}, "r²SCAN against HSE06": {"on_each_member's_sign": {"disagree": 0}, "on_each_pair's_order": {"agree": 0, "disagree": 0}, "mean_difference": 0.035, "mean_absolute_difference_as_percent_of_the_mean_size": 87.5, "mean_absolute_difference_in_changes_between_members_as_percent_of_their_mean_size": null}}}, {"quantity": "the classical barrier to capturing a hole, in eV, where the level is in the gap and the curves give one under 2.5", "methods_and_checks": ["DFT, in supercells of 120 to 224 sites, with the screened hybrid HSE06, r²SCAN with 1/ε∞ of exact exchange (DD-r²SCAN), the middle-range hybrid HISS and plain r²SCAN. Each has its own band edges and its own curves, along the line between the two charges' minima. A small v is a vacancy. These missed their lab check: half of 16 in HSE06 were 0.12 to 2.3 eV where the measured activation energy is under 0.09, so a high one doesn't show that the real capture is slow."], "members": [{"member": "(+2/+1)", "note": "+1 is never the stable charge. Its own record has further notes. HSE06's rests on an extended curve.", "HSE06": 0.0, "DD-r²SCAN": 0.0, "HISS": 0.03, "r²SCAN": 0.02}, {"member": "(+1/0)", "note": "+1 is never the stable charge. Its own record has further notes.", "HISS": 0.09}, {"member": "(0/-1)", "note": "-1 is never the stable charge. Its own record has further notes. HSE06's is not found, as the level stops moving."}, {"member": "(-1/-2)", "note": "-1 is never the stable charge. Its own record has further notes. HSE06's rests on an extended curve."}]}]}